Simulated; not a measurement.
{"formula": "Ca4ScGa5", "space_group": "P4/mmm", "property": "plasma frequency and Fermi velocity", "method": {"name": "r²SCAN", "program": "The DFT code and BoltzTraP2 26.3.1", "known_error": "In our tests on 28 metals, its plasma frequencies missed the measured ones by 13% in the median and were mostly too high, most of all in the magnets Fe and FeSn, at 1.7 and 2.6 times the measured."}, "notes": ["BoltzTraP2 interpolated the bands from 570 irreducible k-points. The sums over the Fermi surface are at 300 K, without spin–orbit coupling. The plasma frequency is Drude's, unscreened. All electrons are taken to have one mean free path λ, which isn't calculated. Correlations that make electrons heavier are left out."], "structure": {"cell": {"a": 3.569, "c": 18.065}, "sites": [["Ca", "2g", 0, 0, 0.1892], ["Ca", "2g", 0, 0, 0.3974], ["Sc", "1a", 0, 0, 0], ["Ga", "1d", 0.5, 0.5, 0.5], ["Ga", "2h", 0.5, 0.5, 0.0798], ["Ga", "2h", 0.5, 0.5, 0.2945]], "relaxed_in": "r²SCAN", "starting_structure": "a calculated one from the Alexandria database"}, "values": {"plasma_frequency_eV": 5.06, "rms_fermi_velocity_1e5_m_per_s": 7.32, "resistivity_times_mean_free_path_1e-16_ohm_m2": 14.9, "lowest_plasma_frequency_eV": 3.95, "highest_plasma_frequency_eV": 5.53, "resistivity_times_mean_free_path_along_best_axis_1e-16_ohm_m2": 13.0, "resistivity_times_mean_free_path_along_worst_axis_1e-16_ohm_m2": 21.4}, "ground_state": {"method": "r²SCAN", "program": "dft", "energy_above_hull_meV_per_atom": 55, "magnetic_order": "none"}, "notes_on_the_results": {"notes": ["The plasma frequency is 5.53 eV in the ab plane and 3.95 along c, with a root mean square of 5.06. On their own k-mesh, these sums have 0.42 states per eV and atom at the Fermi level.", "The resistivity times λ is 13.0 × 10⁻¹⁶ Ω m² in the ab plane and 21.4 along c, with a harmonic mean of 14.9."]}, "run_times": {"this_property": ["r²SCAN single point with band energies (10 atoms, 256 k-points, bands at 45 k-points): 19 s on 4 vCPUs (AMD EPYC).", "r²SCAN single point with band energies, 6 runs (10 atoms, 256 k-points): from 12 s (bands at 255 k-points) to 18 s (bands at 570 k-points) on 16 vCPUs (AMD EPYC), summing to 88 s.", "BoltzTraP2, band interpolation and Boltzmann transport, 4 runs (10 atoms, 9 bands): from 12 s (45 irreducible k-points) to 13 s (570 irreducible k-points) on 4 vCPUs (AMD EPYC), summing to 51 s.", "Together these used 28 vCPU-minutes."]}}